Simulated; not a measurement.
{"formula": "W7Mo", "space_group": "Im-3m", "property": "plasma frequency and Fermi velocity", "method": {"name": "r²SCAN", "program": "The DFT code and BoltzTraP2 26.3.1", "known_error": "In our tests on 28 metals, its plasma frequencies missed the measured ones by 13% in the median and were mostly too high, most of all in the magnets Fe and FeSn, at 1.7 and 2.6 times the measured."}, "notes": ["BoltzTraP2 interpolated the bands from 413 irreducible k-points. The sums over the Fermi surface are at 300 K, without spin–orbit coupling. The plasma frequency is Drude's, unscreened. All electrons are taken to have one mean free path λ, which isn't calculated. Correlations that make electrons heavier are left out."], "structure": {"cell": {"a": 6.336}, "sites": [["W", "6b", 0, 0.5, 0.5], ["W", "8c", 0.25, 0.25, 0.25], ["Mo", "2a", 0, 0, 0]], "relaxed_in": "r²SCAN", "starting_structure": "an ordered model of a disordered alloy, made by putting other elements into a structure from the Materials Project or the Crystallography Open Database and relaxing it with the learned potential PET-OMat"}, "values": {"plasma_frequency_eV": 7.48, "rms_fermi_velocity_1e5_m_per_s": 9.38, "resistivity_times_mean_free_path_1e-16_ohm_m2": 8.76}, "ground_state": {"method": "r²SCAN", "program": "dft", "energy_above_hull_meV_per_atom": 8, "magnetic_order": "none"}, "notes_on_the_results": {"notes": ["The remaining notes are on the crystal's structure and ground state.", "The crystal lies 8 meV per atom above another structure of this formula, one from Alexandria in space group R-3m."]}, "run_times": {"this_property": ["r²SCAN single point with band energies, 3 runs (8 atoms, 7×7×7 k-mesh): from 4 s (bands at 35 k-points) to 12 s (bands at 165 k-points) on 4 vCPUs (AMD EPYC), summing to 21 s.", "r²SCAN single point with band energies, 4 runs (8 atoms, 7×7×7 k-mesh): from 8 s (bands at 320 k-points) to 10 s (bands at 413 k-points) on 16 vCPUs (AMD EPYC), summing to 34 s.", "BoltzTraP2, band interpolation and Boltzmann transport, 4 runs (8 atoms): from 20 s (12 bands, 35 irreducible k-points) to 27 s (13 bands, 72 irreducible k-points) on 4 vCPUs (Intel Xeon), summing to 89 s.", "Together these used 16 vCPU-minutes."]}}